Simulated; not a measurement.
{"material": "amorphous SiO₂/largely crystalline HfO₂ with an oxide layer of 50% Al and 50% Ta, at 10.9×10¹⁴ cations/cm²", "family": "thinner and thicker dipole layers between amorphous silica and largely crystalline hafnia", "design": {"dopant": "Ta", "codopant": "Al", "share": 50, "cations": 12}, "added_cations_1e14_per_cm2": {"Al": 5.44, "Ta": 5.44}, "method": "Learned potentials made this structure. NEP89 quenched the two films, and PET-MAD relaxed them, and then, with every mass set to 25 u, melted the middle of the stack at 5000 K, held it at 3200 K for 4.5 ps, cooled it to 1400 K in 9 ps and then to 100 K, and relaxed it. r²SCAN at 500 eV (PAW, Γ point, dipole correction) then relaxed it for up to 12 steps, towards 0.12 eV/Å. Atoms tagged 0 stayed where the potentials put them, and those tagged 2 moved as one body. The undoped stacks' and crystalline oxides' values were calculated beforehand in the DFT code, with the same PAW files. A threshold shift is the vacuum step of a blank, which is the same stack with a layer of HfO₂, less this stack's. The blank's layer has as many cations as this one. What HSE06 adds to the blank is taken from a blank with eight. No cell was tested for whether bonds still join the silica to the hafnia.", "check_against_measurements": "At this dose the method failed its check. With La, Al and Y, mean shifts from the blank were 0.37 V off, where predicting no shift gives 0.29, though the three came out in the measured order. From the stack with no layer, which wasn't the check's zero, they were 0.20 V off. The measured values were interpolated or scaled from other doses, and the other elements and quantities are unchecked at this one. Measured with Al alone, in other stacks: +40 mV for each 10¹⁴/cm² (Suarez-Segovia et al., IEEE Electron Device Letters), and +0.12 V for 0.56 nm of its oxide (Zheng et al., IEEE Transactions on Electron Devices, 2022). Measured with Ta alone, in other stacks: about +0.1 V from a cap of unknown dose (Sato et al., VLSI Symposium 2008).", "limits": "There is no silicon channel, gate metal or fixed charge, and the layer was put at the interface by hand. The potentials have no explicit long-range electrostatics. PET-MAD's energies favour large dipoles more than r²SCAN's do, so it probably exaggerates differences between layers. The slab's free faces can set its gap. The melt's height is fixed by an assumed volume for each oxide, which the added thickness mostly repeats.", "note": "This is one small glass. Its step scatters from glass to glass by 0.6 to 1.2 V, depending on the layer, so only the mean of many is a prediction. A state's shares are as the DFT code divides it among the atoms, and another division would give other shares.", "zero_of_the_shifts": "The blank only adds HfO₂ to HfO₂, which should shift nothing, yet its vacuum step lies 0.41 ± 0.05 V from that of the stack with no layer, for an unknown cause. So the zero of these shifts is unsure by about that much, and those from the blank were mostly more negative than the measured ones.", "threshold_shift_of_all_cells_V": {"mean": 0.024, "standard_error": 0.073, "cells": 128, "mean_from_the_stack_with_no_layer": 0.434}, "r2SCAN": {"vacuum_step_hafnia_less_silica_eV": 0.152, "slab_gap_eV": 2.627, "highest_filled_state_shares": {"Si": 0.0, "O": 0.95, "Hf": 0.05, "Ta": 0.0, "Al": 0.0}, "lowest_empty_state_shares": {"Si": 0.01, "O": 0.37, "Hf": 0.03, "Ta": 0.58, "Al": 0.01}, "threshold_shift_V": -1.84, "largest_force_left_eV_per_angstrom": 0.065, "dopants": {"Al": {"effective_coordination_number": 4.13, "oxygen_bond_angstrom": 1.778, "share_of_its_oxygens_on_Si": 0.05, "share_of_its_oxygens_on_Hf": 0.4}, "Ta": {"effective_coordination_number": 4.88, "oxygen_bond_angstrom": 1.936, "share_of_its_oxygens_on_Si": 0.19, "share_of_its_oxygens_on_Hf": 0.41}}, "Si_O_Si_bridges": 45, "oxygens_on_one_Si": 6, "O_O_bonds": 0}, "structure_from_the_learned_potentials": {"cell_angstrom": [10.5, 10.5, 30.0], "elements": "Si O Si O O O O O O Si O O O O Si Si O Si O Si O O O O Si O Si Si O O Si O O Si Si Si O O O Si O Si O O O Si Si Si Si O O O O O O O O O O O Si Si O O Si O O Si O O O O Hf O O O O O O O O O O O Hf Hf Hf O Hf O O O O O Hf Hf O O Hf O Hf O O O Hf O O O O Hf Hf O O Hf O O O O Hf Hf O O Hf Hf O O Hf O O Hf O O O Hf Hf O O O Hf O Hf O Hf O O O O O O O O O O O Ta Al O Al O Ta O Al Al Ta O O Ta O O Ta O O Al O O Al O Ta O O", "tags": "111010101100101011100001100001100000100110101101111001101110001000011100111121222112111212221112212122221211222122212111211211122111122112212222111111111111111111111111111111111111", "positions_angstrom": [[6.332, 9.355, 10.695], [10.4, 1.591, 10.385], [1.305, 8.119, 10.571], [9.895, 1.526, 5.979], [6.274, 2.572, 12.103], [2.95, 8.216, 5.257], [7.484, 9.277, 17.278], [3.954, 6.67, 8.681], [10.076, 5.605, 14.287], [10.275, 2.698, 11.623], [7.539, 0.433, 5.21], [5.524, 9.154, 5.182], [1.38, 6.735, 11.479], [8.316, 4.594, 7.622], [1.843, 8.897, 13.287], [4.426, 3.384, 8.504], [3.76, 1.852, 12.106], [7.219, 4.625, 8.792], [2.201, 2.362, 10.084], [0.412, 2.685, 6.522], [1.203, 8.597, 7.168], [1.874, 0.763, 8.146], [1.94, 2.366, 6.105], [7.385, 6.096, 9.556], [7.506, 6.505, 11.141], [10.326, 4.081, 5.957], [7.068, 9.426, 5.652], [8.041, 10.284, 8.251], [0.317, 2.795, 8.15], [5.072, 8.95, 9.817], [3.328, 2.968, 11.021], [9.375, 7.399, 7.202], [2.1, 6.208, 6.751], [9.219, 7.242, 5.585], [4.06, 9.236, 5.911], [2.875, 1.327, 6.956], [2.79, 4.447, 11.457], [3.12, 4.274, 8.176], [8.546, 5.795, 5.26], [7.396, 3.56, 11.526], [6.745, 7.935, 11.387], [1.636, 7.568, 5.978], [8.936, 6.887, 11.887], [5.764, 4.244, 8.151], [7.545, 3.499, 9.914], [5.285, 1.357, 12.423], [8.265, 1.59, 6.087], [3.969, 8.283, 8.898], [1.458, 5.224, 10.872], [4.624, 3.119, 10.077], [7.532, 10.008, 9.776], [0.289, 7.352, 5.052], [3.415, 0.221, 5.912], [0.244, 4.199, 11.141], [2.564, 8.528, 9.65], [9.588, 9.929, 7.916], [7.043, 5.116, 11.886], [5.811, 10.48, 11.757], [2.735, 1.933, 15.235], [7.849, 1.303, 7.666], [10.303, 8.498, 7.965], [2.657, 5.803, 8.226], [1.464, 5.685, 9.304], [7.112, 9.356, 7.284], [8.732, 4.411, 6.078], [4.313, 8.902, 7.462], [8.168, 8.371, 5.05], [1.022, 1.774, 9.178], [1.328, 9.212, 11.782], [0.034, 8.163, 9.556], [4.19, 2.051, 7.602], [7.878, 3.098, 5.586], [4.218, 9.886, 19.846], [4.857, 7.88, 16.962], [4.932, 4.839, 17.014], [7.676, 3.268, 20.914], [0.752, 4.269, 24.949], [4.57, 5.916, 21.182], [4.254, 4.269, 24.949], [0.753, 9.518, 24.949], [9.505, 1.86, 22.94], [4.188, 0.793, 21.348], [9.024, 8.882, 14.807], [7.753, 9.517, 24.948], [0.775, 5.63, 15.897], [4.286, 4.856, 19.559], [6.005, 7.405, 20.866], [4.255, 9.518, 24.949], [1.572, 7.502, 18.122], [6.004, 9.835, 23.129], [6.002, 1.862, 22.94], [9.505, 9.834, 23.128], [1.157, 9.471, 17.318], [0.648, 3.04, 21.056], [0.546, 4.589, 19.695], [2.503, 8.367, 24.52], [4.25, 7.078, 24.887], [0.02, 7.482, 16.489], [9.504, 3.118, 24.522], [2.461, 3.899, 19.482], [4.254, 5.703, 23.419], [7.756, 4.268, 24.95], [7.756, 7.076, 24.89], [4.255, 1.828, 24.896], [7.551, 10.343, 19.117], [2.503, 4.587, 23.131], [5.655, 0.804, 19.308], [8.063, 8.478, 20.557], [9.505, 4.582, 23.127], [6.004, 3.117, 24.522], [9.505, 8.367, 24.52], [7.653, 0.721, 21.165], [0.754, 7.076, 24.893], [4.255, 0.456, 23.424], [2.498, 7.113, 22.935], [0.488, 5.901, 21.219], [0.755, 1.827, 24.895], [0.847, 5.504, 17.88], [7.717, 4.654, 19.363], [0.963, 10.165, 19.5], [2.506, 1.865, 22.941], [9.474, 3.454, 19.228], [9.364, 1.992, 20.742], [2.504, 3.119, 24.524], [9.601, 0.401, 19.369], [9.25, 6.014, 19.29], [2.54, 2.233, 20.87], [6.005, 4.585, 23.131], [6.005, 7.111, 22.937], [5.917, 2.123, 20.869], [2.586, 8.82, 19.286], [4.262, 3.305, 21.079], [7.772, 5.987, 21.283], [7.755, 0.453, 23.422], [0.753, 5.704, 23.419], [1.519, 10.183, 14.264], [0.188, 8.161, 19.639], [7.754, 1.826, 24.891], [0.755, 0.455, 23.422], [6.21, 6.234, 19.125], [7.756, 5.702, 23.42], [9.507, 7.11, 22.937], [6.004, 8.368, 24.519], [2.505, 9.839, 23.132], [2.564, 0.912, 19.321], [5.274, 1.274, 14.042], [7.539, 6.416, 14.301], [4.961, 6.38, 15.058], [6.859, 3.778, 14.723], [10.404, 0.703, 15.793], [2.458, 6.71, 16.081], [3.378, 8.426, 13.48], [7.789, 0.865, 15.096], [5.941, 8.798, 19.203], [0.318, 9.29, 15.622], [6.442, 2.587, 17.741], [7.374, 4.104, 17.323], [6.456, 7.768, 17.802], [5.489, 1.96, 16.405], [6.505, 5.265, 15.859], [7.724, 1.542, 18.197], [4.219, 1.104, 15.517], [7.61, 9.738, 15.554], [9.398, 7.16, 20.796], [3.274, 6.346, 18.513], [7.36, 6.64, 16.795], [4.642, 8.347, 14.996], [0.752, 7.936, 14.059], [8.762, 2.925, 12.12], [9.105, 7.067, 13.783], [6.288, 8.981, 14.614], [3.938, 9.932, 15.76], [6.646, 2.085, 14.962], [0.822, 0.526, 21.294], [0.612, 2.206, 12.942], [4.0, 6.293, 16.847], [4.558, 8.67, 21.288], [0.955, 1.947, 14.816], [5.832, 3.474, 19.182], [0.667, 3.586, 15.588]]}, "structure_after_r2SCAN": {"cell_angstrom": [10.5, 10.5, 30.0], "elements": "Si O Si O O O O O O Si O O O O Si Si O Si O Si O O O O Si O Si Si O O Si O O Si Si Si O O O Si O Si O O O Si Si Si Si O O O O O O O O O O O Si Si O O Si O O Si O O O O Hf O O O O O O O O O O O Hf Hf Hf O Hf O O O O O Hf Hf O O Hf O Hf O O O Hf O O O O Hf Hf O O Hf O O O O Hf Hf O O Hf Hf O O Hf O O Hf O O O Hf Hf O O O Hf O Hf O Hf O O O O O O O O O O O Ta Al O Al O Ta O Al Al Ta O O Ta O O Ta O O Al O O Al O Ta O O", "tags": "111010101100101011100001100001100000100110101101111001101110001000011100111121222112111212221112212122221211222122212111211211122111122112212222111111111111111111111111111111111111", "positions_angstrom": [[6.359, 9.327, 10.701], [10.445, 1.596, 10.406], [1.33, 8.136, 10.564], [9.895, 1.526, 5.979], [6.305, 2.517, 12.077], [2.95, 8.216, 5.257], [7.475, 9.158, 17.238], [3.954, 6.67, 8.681], [10.25, 5.51, 14.177], [10.312, 2.693, 11.659], [7.539, 0.433, 5.21], [5.524, 9.154, 5.182], [1.421, 6.75, 11.466], [8.316, 4.594, 7.622], [1.888, 8.888, 13.264], [4.426, 3.384, 8.504], [3.776, 1.845, 12.089], [7.222, 4.613, 8.799], [2.235, 2.396, 10.054], [0.412, 2.685, 6.522], [1.203, 8.597, 7.168], [1.874, 0.763, 8.146], [1.94, 2.366, 6.105], [7.388, 6.078, 9.563], [7.525, 6.472, 11.154], [10.326, 4.081, 5.957], [7.068, 9.426, 5.652], [8.041, 10.284, 8.251], [0.317, 2.795, 8.15], [5.123, 8.892, 9.803], [3.354, 2.975, 11.02], [9.375, 7.399, 7.202], [2.1, 6.208, 6.751], [9.219, 7.242, 5.585], [4.06, 9.236, 5.911], [2.875, 1.327, 6.956], [2.838, 4.464, 11.448], [3.12, 4.274, 8.176], [8.546, 5.795, 5.26], [7.41, 3.535, 11.526], [6.798, 7.922, 11.398], [1.636, 7.568, 5.978], [8.972, 6.807, 11.872], [5.764, 4.244, 8.151], [7.559, 3.483, 9.908], [5.294, 1.33, 12.417], [8.265, 1.59, 6.087], [3.988, 8.276, 8.898], [1.492, 5.23, 10.883], [4.646, 3.117, 10.071], [7.546, 9.998, 9.775], [0.289, 7.352, 5.052], [3.415, 0.221, 5.912], [0.299, 4.188, 11.174], [2.583, 8.55, 9.633], [9.588, 9.929, 7.916], [7.021, 5.085, 11.875], [5.796, 10.45, 11.734], [2.74, 1.85, 15.282], [7.849, 1.303, 7.666], [10.303, 8.498, 7.965], [2.657, 5.803, 8.226], [1.468, 5.679, 9.305], [7.112, 9.356, 7.284], [8.732, 4.411, 6.078], [4.313, 8.902, 7.462], [8.168, 8.371, 5.05], [1.04, 1.79, 9.186], [1.369, 9.235, 11.763], [0.055, 8.172, 9.55], [4.19, 2.051, 7.602], [7.878, 3.098, 5.586], [4.224, 9.79, 19.81], [4.852, 7.757, 16.919], [4.939, 4.706, 16.972], [7.673, 3.158, 20.914], [0.752, 4.156, 24.923], [4.582, 5.817, 21.133], [4.254, 4.157, 24.924], [0.753, 9.406, 24.924], [9.505, 1.747, 22.914], [4.194, 0.691, 21.31], [9.042, 8.754, 14.793], [7.754, 9.405, 24.923], [0.789, 5.465, 15.912], [4.277, 4.746, 19.53], [5.993, 7.309, 20.849], [4.255, 9.405, 24.924], [1.583, 7.384, 18.126], [6.004, 9.722, 23.104], [6.002, 1.749, 22.914], [9.505, 9.722, 23.103], [1.214, 9.308, 17.261], [0.643, 2.918, 21.04], [0.545, 4.469, 19.698], [2.503, 8.255, 24.494], [4.25, 6.965, 24.861], [0.021, 7.335, 16.413], [9.505, 3.006, 24.496], [2.456, 3.787, 19.468], [4.254, 5.59, 23.394], [7.756, 4.156, 24.924], [7.756, 6.964, 24.864], [4.255, 1.715, 24.871], [7.56, 10.238, 19.083], [2.503, 4.474, 23.105], [5.66, 0.738, 19.251], [8.086, 8.374, 20.5], [9.505, 4.47, 23.101], [6.004, 3.005, 24.497], [9.505, 8.254, 24.495], [7.644, 0.609, 21.123], [0.754, 6.964, 24.868], [4.255, 0.343, 23.398], [2.498, 7.001, 22.91], [0.494, 5.796, 21.194], [0.755, 1.715, 24.87], [0.851, 5.404, 17.891], [7.73, 4.548, 19.381], [0.968, 10.049, 19.49], [2.506, 1.753, 22.916], [9.463, 3.345, 19.223], [9.358, 1.875, 20.721], [2.504, 3.007, 24.498], [9.608, 0.271, 19.348], [9.253, 5.904, 19.268], [2.543, 2.123, 20.852], [6.005, 4.473, 23.106], [6.005, 6.998, 22.912], [5.911, 2.022, 20.862], [2.599, 8.71, 19.268], [4.26, 3.207, 21.058], [7.774, 5.875, 21.249], [7.755, 0.34, 23.396], [0.753, 5.592, 23.394], [1.558, 10.155, 14.256], [0.21, 8.04, 19.615], [7.754, 1.714, 24.866], [0.755, 0.342, 23.397], [6.232, 6.161, 19.086], [7.756, 5.589, 23.394], [9.507, 6.998, 22.912], [6.004, 8.255, 24.494], [2.505, 9.726, 23.107], [2.555, 0.812, 19.285], [5.271, 1.222, 14.028], [7.666, 6.229, 14.319], [5.004, 6.27, 15.016], [6.89, 3.653, 14.688], [10.391, 0.558, 15.804], [2.47, 6.497, 15.999], [3.41, 8.383, 13.445], [7.79, 0.728, 15.031], [5.941, 8.71, 19.171], [0.339, 9.164, 15.589], [6.434, 2.448, 17.772], [7.369, 3.974, 17.308], [6.446, 7.647, 17.794], [5.517, 1.844, 16.399], [6.538, 5.123, 15.866], [7.76, 1.439, 18.17], [4.231, 1.013, 15.514], [7.625, 9.609, 15.522], [9.397, 7.046, 20.778], [3.293, 6.23, 18.452], [7.356, 6.53, 16.769], [4.687, 8.234, 14.966], [0.796, 7.914, 14.006], [8.79, 2.933, 12.114], [9.192, 6.945, 13.779], [6.332, 8.84, 14.55], [4.01, 9.83, 15.74], [6.673, 1.974, 14.971], [0.835, 0.398, 21.264], [0.63, 2.168, 12.968], [4.011, 6.156, 16.782], [4.553, 8.574, 21.25], [0.955, 1.809, 14.844], [5.841, 3.387, 19.177], [0.594, 3.416, 15.642]]}, "run_times": ["melt and quench of 2 cells with the learned potential PET-MAD, 64 runs (180 atoms): 3,320 to 6,117 s each on 4 vCPUs (AMD EPYC, Intel Xeon).", "r²SCAN relaxation, 128 runs (180 atoms): 128 to 906 s each on 16 vCPUs (AMD EPYC, Intel Xeon).", "HSE06 single point, 4 runs (180 atoms): 454 to 671 s each on 16 vCPUs (AMD EPYC)."]}